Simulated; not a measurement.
{"formula": "BaCa2Pt9", "space_group": "R-3m", "property": "Bader charges", "method": {"name": "r²SCAN, with Bader's analysis of the density", "program": "our DFT code", "known_error": "In our tests on over 100 crystals, our DFT code's and VASP's mean charges of an element differed by 0.01 e in the median, and by about 0.3 e at most, in perchlorates, where our DFT code's match a calculation with all the electrons."}, "notes": ["Sites are numbered by element in the order of the structure's list, and are given only where an element's atoms differ by 0.05 e or more.", "A Bader charge is not an oxidation state: in a salt it's usually smaller, and in an alloy it also counts how the atoms share the space.", "Our own script averages the atoms' charges, and gives any maximum of the density on a bond between two like atoms of a non-metal or metalloid to those atoms.", "Electrons between the atoms, as in an electride, count as an atom's unless the density has a maximum there.", "The values leave out spin–orbit coupling."], "values": {"mean_charges_e": {"Ba": 1.32, "Ca": 1.44, "Pt": -0.47}, "charges_of_unlike_sites_e": {"Pt1": -0.57, "Pt2": -0.31, "Pt3": -0.5}, "mean_basin_volumes_Å3": {"Ba": 21.7, "Ca": 12.8, "Pt": 20.0}}, "structure": {"cell": {"a": 5.471, "c": 26.322}, "sites": [["Ba", "3a", 0, 0, 0], ["Ca", "6c", 0, 0, 0.1418], ["Pt", "3b", 0, 0, 0.5], ["Pt", "6c", 0, 0, 0.3315], ["Pt", "18h", 0.1653, 0.8347, 0.2482]], "relaxed_in": "r²SCAN", "starting_structure": "a calculated one from the Alexandria database"}, "ground_state": {"method": "r²SCAN", "program": "our DFT code", "energy_above_hull_meV_per_atom": 0, "magnetic_order": "none"}, "run_times": {"this_property": ["Our DFT code, r²SCAN single point with Bader charges (12 atoms, 500 k-points): 42 s on 4 vCPUs (AMD EPYC)."]}}